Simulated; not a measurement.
{"formula": "Mg2Ge2As3P", "space_group": "C2", "property": "phonon spectrum", "method": {"name": "harmonic phonons by finite displacements in r²SCAN", "program": "The DFT code for the forces and phonopy 4.13 for the dynamical matrices, with our own scripts for the force constants, their interpolation and the sums", "known_error": "In our tests of r²SCAN on insulators without moments, the highest optical frequency at Γ, without any longitudinal shift, was typically 1.3% from the measured one (91 crystals) and the entropy at 298 K 1.2% (62), with nine in ten within about 6 and 4%, but one soft polar mode was 30% too low. Those tests had phonopy's usual interpolation, and not this one, which hasn't been tested against measurement. It's least sure for the softest sound waves, which it can make too stiff or too soft, and so for the displacements, above all in layers, chains or molecules."}, "notes": ["The force constants are from frozen waves at 6 distinct wavevectors, on a superlattice that is at least 11 Å across.", "The LO–TO splitting is from Born charges and ε∞ found by perturbation theory with r²SCAN.", "The optical frequencies at Γ are without the shift of the longitudinal modes.", "The sums over the modes are given whether or not the crystal survives to each temperature, and leave out anharmonicity and thermal expansion.", "An instability between the calculated wavevectors could be missed, as could a weak one to a uniform strain.", "The Debye temperature is that of a Debye spectrum with the same mean frequency, and can lie far from the usual one, which rests on the sound waves.", "Wavevectors q are in the reciprocal axes of the conventional cell.", "The remaining notes are on the crystal's structure and ground state.", "The gap in r²SCAN is typically 20 to 30% too narrow, by our tests."], "values": {"has_imaginary_modes": false, "highest_frequency_cm-1": 381, "optical_frequencies_at_gamma_cm-1": [83, 84, 114, 115, 123, 127, 199, 209, 220, 243, 244, 260, 262, 264, 276, 287, 291, 294, 332, 357, 363], "highest_longitudinal_frequency_at_gamma_cm-1": 381, "frequencies_at_zone_boundary_cm-1": {"q = (1, 0, 1/2)": [55, 73, 84, 88, 102, 107, 122, 127, 130, 173, 181, 209, 238, 247, 256, 266, 272, 278, 289, 296, 300, 334, 362, 372], "q = (1/2, 1/2, 0)": [58, 72, 81, 94, 97, 103, 118, 130, 138, 167, 184, 205, 239, 253, 258, 267, 269, 273, 286, 299, 305, 334, 358, 371], "q = (0, 0, 1/2)": [60, 75, 79, 90, 91, 108, 122, 131, 143, 152, 183, 210, 245, 250, 261, 264, 266, 282, 282, 294, 307, 336, 362, 363], "q = (1/2, 1/2, 1/2)": [60, 62, 64, 69, 78, 87, 109, 116, 164, 181, 211, 221, 252, 260, 262, 266, 275, 279, 284, 292, 294, 333, 357, 363], "q = (1, 0, 0)": [69, 73, 75, 78, 81, 81, 98, 98, 123, 144, 226, 227, 258, 259, 261, 266, 278, 286, 288, 293, 307, 337, 361, 362]}, "dispersion_cm-1": {"(ζ, 0, 0)": {"ζ = 0": [0, 0, 0, 83, 84, 114, 116, 123, 127, 199, 209, 220, 243, 244, 262, 263, 264, 285, 287, 291, 294, 342, 360, 363], "ζ = 1/4*": [23, 23, 34, 83, 84, 109, 113, 118, 124, 197, 212, 217, 247, 247, 262, 263, 268, 284, 288, 291, 295, 341, 360, 362], "ζ = 1/2*": [44, 44, 67, 82, 83, 97, 105, 107, 114, 185, 217, 220, 253, 255, 261, 264, 276, 281, 289, 290, 299, 340, 360, 362], "ζ = 3/4*": [61, 62, 77, 79, 87, 88, 99, 101, 107, 162, 223, 225, 257, 260, 260, 265, 279, 284, 288, 292, 305, 338, 361, 362], "ζ = 1": [69, 73, 75, 78, 81, 81, 98, 98, 123, 144, 226, 227, 258, 259, 261, 266, 278, 286, 288, 293, 307, 337, 361, 362]}, "(0, ζ, 0)": {"ζ = 0": [0, 0, 0, 83, 84, 114, 115, 123, 127, 199, 210, 220, 243, 244, 260, 262, 267, 276, 287, 291, 306, 332, 357, 381], "ζ = 1/4*": [41, 41, 65, 84, 91, 101, 113, 129, 132, 188, 201, 213, 243, 249, 260, 262, 268, 274, 286, 291, 306, 332, 357, 378], "ζ = 1/2*": [65, 71, 71, 81, 104, 108, 121, 123, 143, 169, 183, 203, 241, 254, 263, 265, 271, 272, 288, 293, 307, 333, 358, 371], "ζ = 3/4*": [68, 74, 77, 84, 86, 92, 105, 110, 138, 152, 204, 214, 254, 257, 264, 272, 275, 277, 289, 290, 307, 335, 359, 365], "ζ = 1": [69, 73, 75, 78, 81, 81, 98, 98, 123, 144, 226, 227, 258, 259, 261, 266, 278, 286, 288, 293, 307, 337, 361, 362]}, "(0, 0, ζ)": {"ζ = 0": [0, 0, 0, 83, 84, 114, 115, 124, 127, 199, 209, 220, 243, 244, 262, 262, 264, 277, 287, 294, 301, 342, 363, 367], "ζ = 1/8*": [21, 25, 39, 84, 88, 105, 118, 120, 130, 194, 208, 217, 245, 247, 259, 264, 266, 277, 286, 294, 301, 341, 362, 366], "ζ = 1/4*": [40, 47, 71, 86, 96, 98, 114, 119, 132, 183, 200, 213, 247, 252, 257, 264, 268, 278, 284, 294, 303, 339, 362, 365], "ζ = 3/8*": [54, 65, 81, 84, 98, 107, 119, 124, 132, 168, 189, 211, 246, 252, 259, 265, 267, 280, 283, 294, 305, 337, 362, 363], "ζ = 1/2": [60, 75, 79, 90, 91, 108, 122, 131, 143, 152, 183, 210, 245, 250, 261, 264, 266, 282, 282, 294, 307, 336, 362, 363]}}, "density_of_states": {"bin_width_cm-1": 20, "percent_of_modes": [0, 1, 3, 9, 11, 8, 4, 2, 2, 4, 6, 0, 9, 15, 10, 3, 4, 3, 6]}, "mean_frequency_cm-1": 206, "mean_frequency_by_element_cm-1": {"Mg": 244, "Ge": 189, "As": 166, "P": 281}, "debye_temperature_of_the_mean_frequency_K": 395, "widest_gap_cm-1": 25, "branch_groups": [{"branches": 12, "range_cm-1": [0, 227], "kinetic_energy_percent": {"As": 52, "Ge": 26, "Mg": 14}}, {"branches": 9, "range_cm-1": [238, 307], "kinetic_energy_percent": {"Mg": 39, "As": 31, "Ge": 29}}, {"branches": 1, "range_cm-1": [332, 347], "kinetic_energy_percent": {"P": 48, "Mg": 46}}, {"branches": 2, "range_cm-1": [357, 381], "kinetic_energy_percent": {"P": 70, "Mg": 15, "Ge": 14}}], "zero_point_energy_meV_per_atom": 38.3, "vibrational_free_energy_meV_per_atom": {"50 K": 38, "100 K": 34, "200 K": 18, "298 K": -8, "600 K": -131, "1000 K": -353}, "vibrational_entropy_J_per_K_mol_atoms": {"50 K": 3.2, "100 K": 9.7, "200 K": 21.5, "298 K": 30.1, "600 K": 46.7, "1000 K": 59.2}, "isochoric_heat_capacity_J_per_K_mol_atoms": {"50 K": 6.0, "100 K": 13.2, "200 K": 20.3, "298 K": 22.6, "600 K": 24.3, "1000 K": 24.7}, "isochoric_specific_heat_at_298_K_J_per_g_K": 0.403, "mean_on_site_force_constant_N_per_m": {"Mg": 96, "Ge": 189, "As": 154, "P": 164}, "rms_displacement_along_one_axis_at_298_K_Å": {"Mg": 0.114, "Ge": 0.092, "As": 0.097, "P": 0.095}, "rms_displacement_along_one_axis_at_0_K_Å": {"Mg": 0.061, "Ge": 0.042, "As": 0.043, "P": 0.051}, "rms_displacement_by_axis_at_298_K_Å": {"Mg": {"a": 0.121, "b": 0.11, "c": 0.11}, "Ge": {"a": 0.09, "b": 0.093, "c": 0.094}, "As": {"a": 0.102, "b": 0.094, "c": 0.094}, "P": {"a": 0.093, "b": 0.092, "c": 0.095}}}, "structure": {"cell": {"a": 12.411, "b": 5.931, "c": 5.892, "beta": 117.86}, "sites": [["Mg", "4c", 0.1209, 0, 0.8637], ["Ge", "4c", 0.1235, 0.488, 0.3786], ["As", "2a", 0, 0.7149, 0], ["As", "4c", 0.2501, 0.7412, 0.727], ["P", "2b", 0, 0.2741, 0.5]], "relaxed_in": "r²SCAN", "starting_structure": "a calculated one from the Open Quantum Materials Database"}, "ground_state": {"method": "r²SCAN", "program": "dft", "energy_above_hull_meV_per_atom": 12, "magnetic_order": "none"}, "notes_on_the_results": {"notes": ["For the interpolation, each force constant, apart from the dipoles' part, which is summed by Ewald's method, is shared among its pair's periodic images, with weights that fall as the seventh power of their distance, and the shares are then adjusted to meet Born and Huang's conditions of rotational invariance and zero stress. That leaves the modes at the superlattice's own wavevectors as they were calculated.", "The zone's boundary is listed only where a wave doubles the cell. The softest mode there has 60% of its kinetic energy on As and 32% on Ge. As moves furthest.", "The dispersion's lines are in the reciprocal axes of the conventional cell, and run from Γ up to the wave that doubles the primitive cell. A point with * is interpolated, which is least sure for the lowest branches, and can make a real mode imaginary, or an imaginary one real. At ζ = 0 the longitudinal modes have their shift for that direction."]}, "run_times": {"this_property": ["r²SCAN single point, 27 runs (8 atoms, 128 k-points): 18 to 28 s each on 4 vCPUs (AMD EPYC), summing to 10 min.", "r²SCAN single point, 87 runs (16 atoms, 64 k-points): 10 to 26 s each on 16 vCPUs (AMD EPYC), summing to 24 min.", "r²SCAN DFPT permittivity and Born charges with their ground state (8 atoms, 135 k-points, 476-point k-mesh for the density and further k-points of its own for the field's response): 1.9 min on 16 vCPUs (AMD EPYC).", "phonopy, phonon spectrum and thermal properties from given force constants (8 atoms): 3 s on 4 vCPUs (Intel Xeon).", "phonopy, phonon spectrum and thermal properties from given force constants (8 atoms): 18 s on 1 vCPU (Intel Xeon).", "phonopy, phonon density of states from given force constants (8 atoms): 7 s on 1 vCPU (Intel Xeon).", "phonopy, phonon dispersion from given force constants (8 atoms): 1 s on 1 vCPU (Intel Xeon).", "Together these used 7.6 vCPU-hours."]}}